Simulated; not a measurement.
{"formula": "KAg2Br4", "space_group": "C2/c", "property": "electric field gradients and quadrupole couplings", "method": {"name": "r²SCAN+rVV10", "program": "dft", "known_error": "In our tests on 74 crystals, none a known magnet or with a U, 83 quadrupole couplings lay typically 10% from the measured ones, but small ones can be far off, and in four salts with nearly degenerate d orbitals Fe's Mössbauer splittings were mostly 1.6 to 3 times too large."}, "notes": ["The gradients are for atoms at rest. Vzz is the tensor's principal value of largest size. A coupling is the size of eQVzz/h, for the isotope's tabulated quadrupole moment Q (Stone, IAEA, INDC(NDS)-0833, 2021). A site's number counts its element's sites in the structure's order.", "The gradients are those of the magnetic state, whose order, uneven filling of the orbitals or slight distortion can give a site a gradient or an asymmetry that the structure's symmetry forbids. Where it makes a site's atoms differ, the largest is given. An NQR line leaves out the hyperfine field of that order, which would split it.", "The remaining notes are on the crystal's structure and ground state.", "Without a U, r²SCAN+rVV10 can turn an insulating oxide or halide with moments into a metal.", "r²SCAN+rVV10 can give a metal moments that are too large, or that the real one lacks, and can choose the wrong order."], "caution": "Some of these results are doubtful; see the notes after them.", "values": {"sites": {"K": {"Vzz_1e21_V_per_m2": -0.82, "asymmetry": 0.9, "isotope": "39K", "quadrupole_coupling_size_MHz": 1.2, "highest_NQR_line_MHz": 0.675}, "Ag1": {"Vzz_1e21_V_per_m2": 4.96, "asymmetry": 0.22}, "Ag2": {"Vzz_1e21_V_per_m2": 5.01, "asymmetry": 0.53}, "Br1": {"Vzz_1e21_V_per_m2": 22.9, "asymmetry": 0.9, "Vzz_axis": "towards a neighbouring Ag", "isotope": "79Br", "quadrupole_coupling_size_MHz": 171, "highest_NQR_line_MHz": 96.3}, "Br2": {"Vzz_1e21_V_per_m2": 20.7, "asymmetry": 0.61, "Vzz_axis": "towards a neighbouring Ag", "isotope": "79Br", "quadrupole_coupling_size_MHz": 154, "highest_NQR_line_MHz": 81.8}}}, "structure": {"cell": {"a": 10.164, "b": 10.729, "c": 8.28, "beta": 114.18}, "sites": [["K", "4e", 0, 0.4779, 0.25], ["Ag", "4a", 0, 0, 0], ["Ag", "4c", 0.25, 0.25, 0], ["Br", "8f", 0.0124, 0.2548, 0.5199], ["Br", "8f", 0.2184, 0.0158, 0.8844]], "relaxed_in": "r²SCAN+rVV10", "starting_structure": "a calculated one from the Alexandria database"}, "ground_state": {"method": "r²SCAN+rVV10", "program": "dft", "energy_above_hull_meV_per_atom": 68, "magnetic_order": "antiferromagnetic", "kind_of_order_is_decided_in_this_method": false}, "notes_on_the_results": {"notes": ["By Löwdin's projections, Br1's p orbital along the axis of Vzz holds 1.71 electrons, and the two across it 1.91 each on average; Br2's p orbital along the axis of Vzz holds 1.73 electrons, and the two across it 1.89 each on average. These counts move charge from anions to cations, so they compare only between sites with like neighbours, and to about 0.03 electron. In our tests an imbalance of under 0.2 electron followed the gradient poorly.", "At K, Ag1 and Ag2, a coarser mesh of k-points may change the gradient by up to a quarter, or by 0.04 × 10²¹ V/m² where it is small.", "Where the asymmetry is near 1, Vzz's sign and axis say little.", "The remaining notes are on the crystal's structure and ground state.", "The magnetic order is undecided, since the lowest states are too close to rank with confidence."]}, "run_times": {"this_property": ["r²SCAN+rVV10 single point with electric field gradients, 2 runs (28 atoms, spin-polarised): 2.7 min (72 k-points) and 3.4 min (120 k-points) on 16 vCPUs (Intel Xeon).", "r²SCAN+rVV10 single point (28 atoms, 120 k-points, spin-polarised): 4.1 min on 16 vCPUs (Intel Xeon).", "Together these used 2.7 vCPU-hours."]}}